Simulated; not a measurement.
{"formula": "Ni7Pd3", "space_group": "C2/m", "property": "magnetic moments under pressure", "method": {"name": "r²SCAN, from cells of slightly less and more volume with the shape and atoms relaxed, at 0 K", "program": "dft", "known_error": "In our tests of r²SCAN on three strongly magnetic metals, the net moment's fall with pressure was within 12% of the measured one in two of them, but three times too small in YFe₂, and in 29 crystals whose d ln m/d ln V was 1 or more, another meta-GGA found no magnetic order in half, and typically differed by a factor of two in the rest."}, "notes": ["The remaining notes are on the crystal's structure and ground state.", "r²SCAN can give a metal moments that are too large, or that the real one lacks, and can choose the wrong order."], "structure": {"cell": {"a": 13.107, "b": 3.643, "c": 5.135, "beta": 101.85}, "sites": [["Ni", "2a", 0, 0, 0], ["Ni", "4i", 0.1998, 0, 0.5975], ["Ni", "4i", 0.3995, 0, 0.6951], ["Ni", "4i", 0.403, 0, 0.1975], ["Pd", "2c", 0, 0, 0.5], ["Pd", "4i", 0.1962, 0, 0.1059]], "relaxed_in": "r²SCAN", "starting_structure": "a calculated one from the Alexandria database"}, "values": {"log_moment_slope_with_log_volume": 0.57, "hydrostatic_bulk_modulus_GPa": 197}, "ground_state": {"method": "r²SCAN", "program": "dft", "energy_above_hull_meV_per_atom": 47, "magnetic_order": "ferromagnetic"}, "notes_on_the_results": {"notes": ["With 2% less and more volume (steps of 0.02 in ln V), and the shape and atoms relaxed, in the same magnetic order, the pressure changes by +4.15 and −3.72 GPa, which is a bulk modulus of 197 GPa. Each 1% of volume changes a by 0.34%, b by 0.34% and c by 0.32%, and the angles too.", "The integral of the spin density's size, which is 0.80 μB per atom, changes by −1.17% when squeezed and by +1.12% when stretched, so d ln m/d ln V is 0.57. The net moment changes by −0.060 and +0.057 μB per formula unit."]}, "run_times": {"this_property": ["r²SCAN relaxation in a fixed cell, 9 runs (10 atoms, 768 k-points, spin-polarised): from 57 s (2 steps) to 91 s (3 steps) on 16 vCPUs (AMD EPYC), summing to 11 min."]}}